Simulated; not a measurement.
{"formula": "Ca2CrZrO6", "space_group": "P2_1/c", "property": "orbital make-up of the electronic states", "method": {"name": "r²SCAN+U (U = 1 eV on Cr), with Löwdin's projections of the states", "program": "our DFT code", "known_error": "In our tests on eleven compounds of Cr to Ni, VASP's U, which acts on other orbitals than our DFT code's, gave the d states 1 to 9 points more of the valence edge, in one made the lowest empty state another band's, and moved the d states' centre up by up to 0.4 eV and the anion's p down by up to 0.6 in the five where those were compared, while another choice of orbitals often changes a share by 10 to 60% of itself."}, "notes": ["Our DFT code projects the states on free atoms' orbitals, made orthogonal by Löwdin's method, and our own script averages over energy, so counts and shares are approximate.", "A shell's centre is the mean energy of the middle 80% of its filled states, over all its element's atoms, and its marks are the means around their 10% and 90% points. Its count includes its share of the bonds, so a formally empty shell has one too.", "What a shell has below the lowest energy that is counted, as in the 2s bands of N, O and F, is left out, so its count can be short.", "Energies are from the valence-band top, and states are counted down to −12 eV. A shell may have gaps between its marks, so its centre is a mean and needn't be a level. Weight in a distant band can pull a mark far out, and the centre too.", "The U lowers the filled states of the shell that it acts on and raises the empty ones, so these figures depend on its size.", "The shares of the highest filled and the lowest empty state are means over any states that are degenerate with them. Those within 0.3 eV can differ, since a flatter band nearby can outweigh that state.", "The rest of the states lies in shells that aren't named, such as most elements' outer s, or in no orbital, as between the atoms. Most metals' empty p shells aren't projected on, so their neighbours' counts and shares take in part of that weight.", "The empty d shell of Ca is projected on for the shares, and not for the counts.", "The d shell of Ca is wide enough to take in part of the neighbours' states, so its weight in the filled states can be too high.", "The remaining notes are on the crystal's structure and ground state.", "r²SCAN+U can choose the wrong magnetic order, or give one to a crystal that really has none."], "caution": "The crystal's structure or ground state is in some doubt; see the notes after the results.", "values": {"filled_shells": {"Cr 3d": {"electrons_per_atom": 3.9, "centre_eV": -3.13, "lower_mark_eV": -4.8, "upper_mark_eV": -0.2}, "Zr 4d": {"electrons_per_atom": 1.9, "centre_eV": -3.58, "lower_mark_eV": -4.9, "upper_mark_eV": -1.7}, "O 2p": {"electrons_per_atom": 5.1, "centre_eV": -2.62, "lower_mark_eV": -4.6, "upper_mark_eV": -1.0}}, "shares_within_0.3_eV_of_the_valence_band_top_percent": {"O 2p": 48, "Cr 3d": 45, "Ca 3d": 2, "Zr 4d": 1, "the rest": 4}, "shares_within_0.3_eV_of_the_conduction_band_bottom_percent": {"Cr 3d": 64, "O 2p": 29, "Ca 3d": 2, "Zr 4d": 2, "the rest": 4}, "shares_of_the_highest_filled_state_percent": {"O 2p": 48, "Cr 3d": 46, "Ca 3d": 2, "Zr 4d": 1, "the rest": 4}, "shares_of_the_lowest_empty_state_percent": {"Cr 3d": 64, "O 2p": 27, "Zr 4d": 4, "Ca 3d": 2, "the rest": 3}, "other_spins_edge_below_the_valence_band_top_eV": 0.81, "other_spins_edge_above_the_conduction_band_bottom_eV": 1.38, "top_and_bottom_have_opposite_spins": false}, "structure": {"cell": {"a": 5.437, "b": 5.587, "c": 9.401, "beta": 124.96}, "sites": [["Ca", "4e", 0.2365, 0.0479, 0.7489], ["Cr", "2a", 0, 0, 0], ["Zr", "2d", 0.5, 0, 0.5], ["O", "4e", 0.1503, 0.2136, 0.451], ["O", "4e", 0.2357, 0.6966, 0.4553], ["O", "4e", 0.3252, 0.0259, 0.2371]], "relaxed_in": "r²SCAN+U (U = 1 eV on Cr)", "starting_structure": "a calculated one from the Alexandria database"}, "ground_state": {"method": "r²SCAN+U", "program": "our DFT code", "energy_above_hull_meV_per_atom": 43, "magnetic_order": "ferromagnetic"}, "notes_on_the_results": {"notes": ["The remaining notes are on the crystal's structure and ground state.", "The electrons with a U may settle in several states, and this is the lowest that a search found in this cell.", "In our tests on oxides of tetravalent or pentavalent Cr, so narrow a gap in r²SCAN with a U was typically a quarter of HSE06's. So it may be several times too narrow, though the only one that we could set against measurement was too wide."]}, "run_times": {"this_property": ["Our DFT code, r²SCAN+U single point with density of states, 2 runs (20 atoms, 144 k-points, 800-point k-mesh for the density of states, spin-polarised): 86 to 97 s each on 16 vCPUs (AMD EPYC).", "Of these, the runs added for the analysis of the shells (methods run: r²SCAN+U) used 26 vCPU-minutes.", "Of these, the runs added for the analysis of the band edges (methods run: r²SCAN+U) used 23 vCPU-minutes.", "A calculation may also rest on runs that weren't added for it."]}}